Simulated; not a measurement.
{"what": "The passage of one Ni atom through graphene with no defect, at 4% biaxial tension.", "series": ["Metals through graphene with no defect, at 4% biaxial tension (the metal changes)", "Ni through graphene with no defect, under biaxial tension (the strain changes)"], "method": "Plane-wave PAW DFT in our DFT code, with a smooth cutoff about 480 eV, Gaussian smearing of 0.05 eV, a dipole correction and a search for lower electronic states at each minimum and top. Structures, and every value that names no other method, are from r²SCAN+rVV10 on a shifted 2×2 k-mesh, at its own lattice constant. The values of HSE06+rVV10, rev-vdW-DF2, RPBE are single points at those structures, and not their own minima or saddles. HSE06's rVV10 has our DFT code's own fitted damping. RPBE has no dispersion. Each value under energies includes the change that r²SCAN+rVV10 gave on a shifted 4×4 k-mesh. The periodic cell is neutral, with one guest, and the sheet free-standing, with no substrate, metal film or field. Energies are static, with no zero-point or thermal terms, and with collinear spin and no spin–orbit coupling.", "search": "The learned potential PET-MAD-S 1.6 proposed the structures: it dropped the atom on up to ten spots of each face (or of one, where they're alike) and put it at 16 random places in the sheet, all within 2.3 Å of the cell's middle, and relaxed 4 ways through, of which 1 had its minima relaxed in DFT. The minima and tops given here were then relaxed in r²SCAN+rVV10, with every atom free and the cell fixed, the tops by a climbing elastic band. The atom was also dropped on any of the usual sites that those lacked in r²SCAN+rVV10 itself. The path is the lowest over all those hops, which may be joined through copies by symmetry. Hops that looked far lower than the highest weren't climbed. No path was tried on which the atom stays behind in place of one of the sheet's, so a lower route may exist.", "lab_check": "The barriers are unchecked, as we found no measured one for a metal's passage through a known opening. Against related measurements, mostly on supported sheets or bulk crystals, r²SCAN+rVV10 missed two of our marks. Taking a top under the free atom's energy plus 0.3 eV as passable, it gave 4 of 5 reported outcomes (3 of them inferred with DFT's help), but not the only one that was blocked, Au at bilayer silica. For K on graphene it gave a binding 46% (0.46 eV) stronger, and a height just over 7% lower, than those on graphite, against marks of 25% and 7%. It met our marks on 6 bond lengths in graphene's holes (1.2% off on average; 4 are EXAFS fits of N-doped carbon powders) and on adatoms' sites and magnetism (5 of 6 right, but not Co's site).", "known_errors": "The search can miss a lower path or minimum. A second one, with other random starts and twice the effort, moved 5 of 58 random cases' barriers by over 0.1 eV: one down by 0.4 eV (53%), and four up by 8 to 14%. Another learned potential led DFT to a barrier over 0.1 eV lower in 2 of 27 (by 4 to 5%), and to such a deeper minimum in 1 of 28 (by 7% of its binding). Cells about twice as large moved 10 barriers by 0.05 eV on average (1.5% of their mean, but 45% of the smallest), and their binding energies by up to 7%, though the cases that depend most on the k-mesh weren't among them. In 4 cases VASP, on the same structures, differed by up to 0.02 eV in the barrier (at most 8%) and up to 0.13 eV in the binding energy (29% of that one).", "definitions": "A minimum counts if the guest has pulled none of the sheet's atoms from its place, or else only where no other was found. A landing is the lowest such one that an atom dropped from that side relaxed into, which can lie within the sheet, or at which the proposed paths stopped at over 0.5 Å from the middle on that side, if the way from there has the same top. A barrier is the path's top over that landing, so it leaves out the energy to get away again afterwards. The binding energy is the free atom's and the empty sheet's, less that of the deepest minimum that counts, which needn't lie on the path. A height is over the sheet's middle plane, as that lies about the atom. The solid metal is fcc Ni.", "empty_sheet": {"cell": "C72", "unstrained_lattice_constant_A": 2.455, "faces_are_alike": true, "widest_straight_channel_radius_to_the_nuclei_A": 1.47, "buckling_A": 0.0, "cell_moment_muB": {"r²SCAN+rVV10": 0.0, "HSE06+rVV10": 0.0, "rev-vdW-DF2": 0.0, "RPBE": 0.0}, "work_function_of_the_upper_face_eV": 4.6}, "free_atom_moment_muB": {"r²SCAN+rVV10": 2.0, "HSE06+rVV10": 2.0, "rev-vdW-DF2": 2.0, "RPBE": 2.0}, "energies": {"barrier_from_above_eV": {"r²SCAN+rVV10": 4.77, "HSE06+rVV10": 5.0, "rev-vdW-DF2": 5.08, "RPBE": 5.47}, "binding_energy_eV": {"r²SCAN+rVV10": 1.66, "HSE06+rVV10": 1.01, "rev-vdW-DF2": 1.94, "RPBE": 1.2}, "top_over_the_free_atom_eV": {"r²SCAN+rVV10": 3.11, "HSE06+rVV10": 3.99, "rev-vdW-DF2": 3.14, "RPBE": 4.27}, "deepest_minimum_over_the_solid_metal_eV": {"r²SCAN+rVV10": 3.19}, "top_over_the_solid_metal_eV": {"r²SCAN+rVV10": 7.96}}, "agreement": {"barrier_from_above": "The 4 functionals span 0.70 eV (15% of r²SCAN+rVV10's value), and agree on the sign.", "binding_energy": "The 4 functionals span 0.93 eV (56% of r²SCAN+rVV10's value), and agree on the sign.", "top_over_the_free_atom": "The 4 functionals span 1.16 eV (37% of r²SCAN+rVV10's value), and agree on the sign."}, "rates": {"about": "log₁₀ of the passages a second of an atom at the upper landing, by Arrhenius's law with an assumed, and not calculated, attempt frequency of 10¹³ per second. It leaves out getting away on the far side, and the atom's leaving by easier ways.", "at_100_C": {"r²SCAN+rVV10": -51.4, "HSE06+rVV10": -54.5, "rev-vdW-DF2": -55.6, "RPBE": -60.9, "spread_in_decades": 9.5}, "at_400_C": {"r²SCAN+rVV10": -22.7, "HSE06+rVV10": -24.4, "rev-vdW-DF2": -25.0, "RPBE": -28.0, "spread_in_decades": 5.2}}, "landing_from_above": {"height_A": 1.44, "nearest_neighbours_A": {"C": [2.08, 2.08, 2.08, 2.08, 2.08, 2.08]}, "guest_hirshfeld_moment_muB": 0.0, "guest_bader_charge_e": 0.52, "largest_move_of_a_sheet_atom_A": 0.03, "cell_moment_muB": {"r²SCAN+rVV10": 0.0, "HSE06+rVV10": 0.0, "rev-vdW-DF2": 0.0, "RPBE": 0.0}, "work_function_of_the_upper_face_eV": 4.24}, "top_of_the_path": {"height_A": 0.44, "nearest_neighbours_A": {"C": [1.77, 1.77, 1.8, 1.8, 1.92, 1.92]}, "guest_hirshfeld_moment_muB": 0.0, "guest_bader_charge_e": 0.62, "sheet_bonds_opened": ["C–C from 1.47 to 2.32 Å", "C–C from 1.47 to 1.99 Å", "C–C from 1.47 to 2.32 Å"], "largest_move_of_a_sheet_atom_A": 0.64, "cell_moment_muB": {"r²SCAN+rVV10": 0.0, "HSE06+rVV10": 0.0, "rev-vdW-DF2": 0.0, "RPBE": 0.0}, "work_function_of_the_upper_face_eV": 4.49, "energy_of_bending_the_sheet_alone_eV": 8.34}, "path": {"about": "From above to below, in r²SCAN+rVV10, without the finer mesh. Energies count from the landing from above, and the images' include the smearing's entropy.", "steps": [{"minimum_eV": 0.0, "height_A": 1.44, "nearest_neighbours_A": {"C": [2.08, 2.08, 2.08, 2.08, 2.08, 2.08]}}, {"hop": "climbed", "top_eV": 4.78, "images_height_A": [1.44, 1.17, 0.44, -0.09, -0.8, -1.44], "images_eV": [0.0, 2.25, 4.78, 4.67, 4.31, 0.0], "images_cell_moment_muB": [0, 0, 0, 0, 0, 0]}, {"minimum_eV": 0.0, "height_A": -1.44, "nearest_neighbours_A": {"C": [2.08, 2.08, 2.08, 2.08, 2.08, 2.08]}}]}, "structures": {"about": "Cartesian positions in Å, from r²SCAN+rVV10, of the guest and of 24 of the sheet's atoms about its way.", "cell": [[15.318, 0.0, 0.0], [-7.659, 13.265, 0.0], [0.0, 0.0, 14.0]], "empty": ["C 0.00 1.47 0.00", "C 1.28 0.74 0.00", "C -1.28 3.68 0.00", "C 0.00 2.95 0.00", "C 2.55 -2.95 0.00", "C 1.28 -0.74 0.00", "C 2.55 -1.47 0.00", "C 2.55 1.47 0.00", "C 3.83 0.74 0.00", "C 1.28 3.68 0.00", "C 2.55 2.95 0.00", "C 3.83 -0.74 0.00", "C -3.83 0.74 0.00", "C -2.55 -2.95 0.00", "C -1.28 -3.68 0.00", "C -3.83 -0.74 0.00", "C -2.55 -1.47 0.00", "C -2.55 1.47 0.00", "C -1.28 0.74 0.00", "C -2.55 2.95 0.00", "C 0.00 -2.95 0.00", "C 1.28 -3.68 0.00", "C -1.28 -0.74 0.00", "C 0.00 -1.47 0.00"], "landing_from_above": ["Ni 0.00 0.00 1.43", "C 0.00 1.49 -0.02", "C 1.29 0.75 -0.02", "C -1.28 3.69 0.00", "C 0.00 2.97 0.00", "C 2.56 -2.95 0.00", "C 1.29 -0.75 -0.02", "C 2.57 -1.49 0.00", "C 2.57 1.49 0.00", "C 3.84 0.74 0.00", "C 1.28 3.69 0.00", "C 2.56 2.95 0.00", "C 3.84 -0.74 0.00", "C -3.84 0.74 0.00", "C -2.56 -2.95 0.01", "C -1.28 -3.69 0.00", "C -3.84 -0.74 0.01", "C -2.57 -1.49 0.00", "C -2.57 1.49 0.00", "C -1.29 0.75 -0.02", "C -2.56 2.95 0.00", "C 0.00 -2.97 0.00", "C 1.28 -3.69 0.00", "C -1.29 -0.75 -0.02", "C 0.00 -1.49 -0.02"], "top_of_the_path": ["Ni -0.13 0.00 0.61", "C 0.30 1.70 0.21", "C 1.44 0.99 0.13", "C -1.29 3.71 0.07", "C 0.06 3.06 0.08", "C 2.63 -3.03 -0.03", "C 1.44 -0.99 0.12", "C 2.70 -1.55 0.02", "C 2.70 1.55 0.02", "C 3.92 0.75 -0.02", "C 1.34 3.77 -0.01", "C 2.63 3.03 -0.03", "C 3.92 -0.75 -0.02", "C -3.99 0.75 0.02", "C -2.61 -2.99 0.07", "C -1.29 -3.71 0.07", "C -3.99 -0.75 0.02", "C -2.77 -1.54 0.15", "C -2.77 1.54 0.15", "C -1.76 0.66 0.42", "C -2.61 2.99 0.07", "C 0.06 -3.06 0.08", "C 1.34 -3.77 -0.01", "C -1.76 -0.66 0.42", "C 0.30 -1.70 0.20"]}, "run_times": ["relaxation with r²SCAN+rVV10 in our DFT code (2 atoms): 4 s on 8 vCPUs (AMD EPYC).", "starting structures, relaxed by the learned potential PET-MAD-S 1.6 (72 atoms): 54 s on 4 vCPUs (AMD EPYC).", "r²SCAN+rVV10 relaxations in our DFT code, with searches for lower electronic states, 6 runs (72 to 73 atoms): 68 to 401 s each on 16 vCPUs (AMD EPYC, Intel Xeon).", "a search for resting places and paths, by the learned potential PET-MAD-S 1.6 (73 atoms): 363 s on 8 vCPUs (Intel Xeon).", "r²SCAN+rVV10 climbing elastic band in our DFT code, with a search for lower electronic states at its top (73 atoms): 1,105 s on 16 vCPUs (Intel Xeon).", "single points in our DFT code, with searches for lower electronic states, by r²SCAN+rVV10, rev-vdW-DF2, RPBE, 4 runs (1 to 73 atoms): 107 to 1,158 s each on 16 vCPUs (AMD EPYC, Intel Xeon).", "HSE06+rVV10 single point in our DFT code, started from r²SCAN+rVV10's, with searches for lower electronic states, 3 runs (72 to 73 atoms): 31 to 35 s each on one H100.", "single points in our DFT code, with searches for lower electronic states, by r²SCAN+rVV10 (72 atoms): 336 s on 16 vCPUs (Intel Xeon).", "HSE06+rVV10 single point in our DFT code, started from r²SCAN+rVV10's, with searches for lower electronic states (1 atoms): 30 s on one H200.", "r²SCAN+rVV10 relaxation of the solid metal in our DFT code (1 atoms): 8 s on 8 vCPUs (AMD EPYC)."]}